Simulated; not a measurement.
{"formula": "Sr2AgAu2", "space_group": "Immm", "property": "electric field gradients and quadrupole couplings", "method": {"name": "r²SCAN", "program": "dft", "known_error": "These runs use's own PAW data, which differ from the ground state's."}, "notes": ["The gradients are for atoms at rest. Vzz is the tensor's principal value of largest size. A coupling is the size of eQVzz/h, for the isotope's tabulated quadrupole moment Q (Stone, IAEA, INDC(NDS)-0833, 2021).", "Spin–orbit coupling is left out, which can move the gradients at and beside Au. In our tests it moved some heavy elements' by next to nothing, and Bi's in Bi₂Se₃ by over half."], "caution": "Some of these results are doubtful; see the notes after them.", "structure": {"cell": {"a": 4.429, "b": 6.716, "c": 8.937}, "sites": [["Sr", "4i", 0, 0, 0.2889], ["Ag", "2b", 0, 0.5, 0.5], ["Au", "4g", 0, 0.2843, 0]], "relaxed_in": "r²SCAN", "starting_structure": "a calculated one from the Open Quantum Materials Database"}, "values": {"sites": {"Sr": {"Vzz_1e21_V_per_m2": -2.82, "asymmetry": 0.88, "isotope": "87Sr", "quadrupole_coupling_size_MHz": 20.8, "highest_NQR_line_MHz": 3.23}, "Ag": {"Vzz_1e21_V_per_m2": 10.8, "asymmetry": 0.32}, "Au": {"Vzz_1e21_V_per_m2": 24.3, "asymmetry": 0.35, "Vzz_axis": "along c", "isotope": "197Au", "quadrupole_coupling_size_MHz": 321, "highest_NQR_line_MHz": 164}}}, "ground_state": {"method": "r²SCAN", "program": "dft", "energy_above_hull_meV_per_atom": 33, "magnetic_order": "none"}, "notes_on_the_results": {"notes": ["By Löwdin's projections in the DFT code, Au's d orbitals hold 9.72 electrons, and dxy + dx²−y² − (dxz + dyz)/2 − dz² is +0.02, with z along the axis of Vzz. These counts move charge from anions to cations, so they compare only between sites with like neighbours, and to about 0.03 electron. A positive imbalance makes Vzz more positive, but uneven p orbitals, which aren't counted, often outweigh it.", "The gradient at Au is less sure than the known error says. Those of linear gold(I) were 11 to 38% too small, and those of square-planar gold(III) up to 1.9 mm/s off, most of all where the measured one is near zero.", "At Sr and Ag, a coarser mesh of k-points may change the gradient by up to a quarter, or by 0.04 × 10²¹ V/m² where it is small.", "Where the asymmetry is near 1, Vzz's sign and axis say little.", "The remaining notes are on the crystal's structure and ground state.", "The crystal's relaxation began in space group C2/m with 5 atoms in the primitive cell, and ended within 0.03 Å of the higher symmetry of space group Immm.", "Another structure of this formula, one from Alexandria in space group C2/m, lies 14 meV per atom below the crystal."]}, "run_times": {"this_property": ["r²SCAN single point with electric field gradients (5 atoms, 2,880 k-points): 50 s on 4 vCPUs (Intel Xeon).", "r²SCAN single point with electric field gradients on a coarser k-mesh as a check (5 atoms, 1,536 k-points): 29 s on 4 vCPUs (Intel Xeon).", "r²SCAN single point (5 atoms, 648 k-points): 20 s on 4 vCPUs (AMD EPYC).", "Together these used 6.6 vCPU-minutes."]}}